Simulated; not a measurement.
{"formula": "KCu2TaSe4", "space_group": "Ama2", "property": "refractive index and optical absorption", "method": {"name": "r²SCAN+rVV10 by independent particles, moved to HSE06's gap, without excitons, local fields, phonons or spin–orbit coupling", "program": "dft", "known_error": "In our tests on 54 crystals with direct gaps over 1.2 eV, it missed the refractive index measured below the gap by 3% on average, while Abbe numbers were about a quarter too high, and absorption near the edge was often only half the measured."}, "notes": ["The onsets share the error of HSE06's gap. In our tests on nine compounds of Cu with an early transition metal, HSE06 was usually too wide, by 0.3 eV on average, and in two such oxides of Ag it was within 0.25.", "Coordinates of k are in the reciprocal axes of the conventional cell.", "The remaining notes are on the crystal's structure and ground state.", "r²SCAN+rVV10 puts Cu's and Ag's filled d levels too high, so such a compound's gap is typically 0.6 to 1.1 eV too narrow, and can close."], "structure": {"cell": {"a": 7.635, "b": 18.838, "c": 5.633}, "sites": [["K", "4b", 0.25, 0.1825, 0], ["Cu", "4a", 0, 0, 0.2606], ["Cu", "4b", 0.25, 0.3926, 0.243], ["Ta", "4b", 0.25, 0.3902, 0.743], ["Se", "4b", 0.25, 0.2871, 0.492], ["Se", "4b", 0.25, 0.4972, 0.4941], ["Se", "8c", 0.0084, 0.1081, 0.4924]], "relaxed_in": "r²SCAN+rVV10", "starting_structure": "a measured one from the Crystallography Open Database"}, "values": {"refractive_index_at_long_wavelengths": 2.48, "electronic_permittivity": 6.14, "refractive_index_at_589_nm": 2.71, "refractive_index_at_589_nm_by_polarisation": {"along a": 2.67, "along b": 2.68, "along c": 2.76}, "birefringence_at_long_wavelengths": 0.079, "birefringence_at_589_nm": 0.089, "abbe_number": null, "onset_of_direct_absorption_at_1_per_μm_eV": 2.76, "onset_above_band_gap_eV": 0.27, "onset_of_direct_absorption_at_10_per_μm_eV": 3.09, "direct_absorption_at_589_nm_per_μm": 0, "efficiency_of_an_ideal_solar_cell_0.5_μm_thick_by_direct_absorption_percent": 7.8}, "ground_state": {"method": "r²SCAN+rVV10", "program": "dft", "energy_above_hull_meV_per_atom": 0, "magnetic_order": "none"}, "notes_on_the_results": {"notes": ["Every transition is moved up by 0.65 eV, which makes the least direct gap 2.51 eV, as in HSE06. The band gap in HSE06 is 2.49 eV, and without phonons nothing is absorbed between the two.", "The transition across r²SCAN+rVV10's least direct gap, at the zone-boundary point k = (0, 0.5, 0.5), is forbidden or nearly so: its Kane energy 2|p|²/m is under 0.01 eV. The first transition at that point whose mean Kane energy is 1 eV or more lies 0.59 eV higher.", "Some polarisation reaches 1 per μm at 2.68 eV, and at 2.83 eV all of them do, a spread of 0.16 eV. By axis, it is first reached at 2.68 eV along a, 2.83 eV along b and 2.77 eV along c.", "Up to 10 eV, the mean ε₂, smoothed, has peaks of 8.2 at 4.1 eV, 5.8 at 6.7 eV and 5.9 at 9.0 eV.", "The mean index rises by 0.2510 from 656 to 486 nm, for an Abbe number of 6.8, which doesn't count, since the crystal absorbs at or near those wavelengths.", "Sunlight (AM1.5G) offers 6.3 mA/cm² above the band gap of 2.49 eV, of which a film 500 nm thick on a mirror, with no reflection at its front, absorbs 3.9. With only the radiative loss of a perfect absorber with that gap, a film's efficiency would be 7.8%."]}, "run_times": {"this_property": ["HSE06 single point with band energies (16 atoms, 36 k-points, bands at 5 k-points): 69 s on 16 vCPUs (AMD EPYC).", "r²SCAN+rVV10 single point with independent-particle optics, 2 runs (16 atoms, 48 k-points): 92 s (1 k-point for the optics, 39 empty bands) and 20 min (84 empty bands) on 4 vCPUs (AMD EPYC).", "Together these used 1.8 vCPU-hours."]}}